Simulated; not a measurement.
{"material": "amorphous SiO₂/largely crystalline HfO₂ with an oxide layer of 50% P and 50% U", "family": "dipole layers between amorphous silica and largely crystalline hafnia", "design": {"dopant": "U", "codopant": "P", "share": 50}, "added_cations_1e14_per_cm2": {"P": 3.63, "U": 3.63}, "method": "Learned potentials made this structure. NEP89 quenched the two films, and PET-MAD relaxed them, and then, with every mass set to 25 u, melted the middle of the stack at 5000 K, held it at 3200 K for 4.5 ps, cooled it to 1400 K in 9 ps and then to 100 K, and relaxed it. r²SCAN at 500 eV (PAW, Γ point, dipole correction) then relaxed it for up to 12 steps, towards 0.12 eV/Å. Atoms tagged 0 stayed where the potentials put them, and those tagged 2 moved as one body. The undoped stacks' and crystalline oxides' values were calculated beforehand in the DFT code, with the same PAW files. A threshold shift is the vacuum step of a blank, which is the same stack with a layer of HfO₂, less this stack's. In trials with P alone, no chain of bonds joined the silica to the hafnia in 3 of 16 cells. The shift of such a cell is that of two separate faces with the oxide between them, and not of a bonded gate stack.", "check_against_measurements": "This method missed its check: for six elements, differences between mean shifts were 0.32 V off, where 0.25 was allowed and predicting no change gives 0.44. That supports a large change's direction, and not its size. The other quantities are unchecked. No measured shift was compared for P. No measured shift was compared for U.", "limits": "There is no silicon channel, gate metal or fixed charge, and the layer was put at the interface by hand. The potentials have no explicit long-range electrostatics. PET-MAD's energies favour large dipoles more than r²SCAN's do, so it probably exaggerates differences between layers. The slab's free faces can set its gap. The melt's height is fixed by an assumed volume for each oxide, which the added thickness mostly repeats.", "note": "This is one small glass. Its step scatters from glass to glass by 0.6 to 1.2 V, depending on the layer, so only the mean of many is a prediction. A state's shares are as the DFT code divides it among the atoms, and another division would give other shares.", "zero_of_the_shifts": "The blank only adds HfO₂ to HfO₂, which should shift nothing, yet its vacuum step lies 0.26 ± 0.05 V from that of the stack with no layer, for an unknown cause. So the zero of these shifts is unsure by about that much, and those from the blank were mostly more negative than the measured ones.", "threshold_shift_of_all_cells_V": {"mean": -0.467, "standard_error": 0.073, "cells": 119, "mean_from_the_stack_with_no_layer": -0.19}, "r2SCAN": {"vacuum_step_hafnia_less_silica_eV": -1.204, "slab_gap_eV": 1.537, "highest_filled_state_shares": {"O": 0.9, "Si": 0.01, "Hf": 0.0, "P": 0.04, "U": 0.05}, "lowest_empty_state_shares": {"O": 0.11, "Si": 0.0, "Hf": 0.0, "P": 0.0, "U": 0.89}, "threshold_shift_V": -0.414, "largest_force_left_eV_per_angstrom": 0.116, "dopants": {"P": {"effective_coordination_number": 3.94, "oxygen_bond_angstrom": 1.533, "share_of_its_oxygens_on_Si": 0.31, "share_of_its_oxygens_on_Hf": 0.38}, "U": {"effective_coordination_number": 4.27, "oxygen_bond_angstrom": 2.001, "share_of_its_oxygens_on_Si": 0.11, "share_of_its_oxygens_on_Hf": 0.53}}, "Si_O_Si_bridges": 43, "oxygens_on_one_Si": 10, "O_O_bonds": 0}, "structure_from_the_learned_potentials": {"cell_angstrom": [10.5, 10.5, 30.0], "elements": "O O O O Si O Si O O O O O Si O O Si Si Si O Si Si O O O Si O Si O O Si O O O Si O O O O O Si Si O O Si O O O O O Si Si O O O O O O Si Si O Si O O O Si Si O O Si O O Si O O Hf Hf O O O O O O O O O Hf Hf O Hf O Hf Hf Hf Hf O O Hf O Hf O O O O O O O O Hf Hf O Hf Hf Hf O O O Hf O O O O O O Hf O Hf O O O O O O Hf Hf O O O Hf O O O O Hf Hf O O P P O O O O O O P O P U O O U O U O O O O O O O O O O U", "tags": "101100001101111010111001000011101101111100010001011101000000111001010010112112121122211212111222212212111212222211222221211211111212212111122212111111111111111111111111111111", "positions_angstrom": [[3.108, 7.023, 10.729], [8.443, 6.073, 7.578], [0.403, 4.802, 17.723], [5.665, 10.112, 11.908], [9.724, 2.888, 8.059], [2.887, 0.908, 7.764], [4.263, 3.494, 6.731], [10.034, 6.24, 5.568], [0.604, 9.245, 9.992], [9.622, 0.512, 11.41], [4.219, 4.968, 6.065], [9.56, 6.623, 9.926], [3.566, 1.796, 9.022], [4.242, 4.827, 10.133], [0.654, 6.608, 11.972], [7.697, 0.242, 5.589], [3.43, 3.742, 11.092], [8.454, 5.959, 5.945], [7.166, 1.452, 10.802], [1.877, 5.979, 11.179], [2.039, 8.682, 16.397], [3.634, 6.554, 7.926], [2.22, 6.694, 5.762], [1.774, 5.454, 9.593], [1.938, 1.7, 6.677], [7.77, 4.581, 5.354], [6.352, 8.117, 5.848], [4.83, 7.526, 5.704], [7.735, 4.807, 9.951], [6.025, 0.325, 10.524], [8.984, 3.125, 11.552], [3.028, 2.708, 5.975], [8.91, 8.826, 8.689], [8.904, 5.484, 9.003], [8.655, 2.882, 6.872], [9.248, 1.879, 9.227], [3.346, 8.924, 17.289], [1.515, 7.117, 16.737], [2.784, 2.447, 10.318], [8.765, 1.718, 10.761], [7.491, 9.409, 8.232], [9.236, 10.458, 5.145], [0.541, 7.594, 7.663], [10.386, 9.596, 11.449], [6.641, 9.567, 5.116], [3.904, 3.24, 8.324], [10.012, 4.357, 8.694], [6.676, 9.717, 9.563], [6.643, 8.289, 7.431], [3.327, 6.01, 9.416], [8.015, 4.424, 11.529], [3.38, 9.349, 12.717], [7.672, 0.173, 7.223], [0.961, 9.553, 12.655], [0.144, 10.117, 7.43], [0.609, 8.67, 5.262], [5.844, 3.1, 6.56], [0.024, 8.908, 8.511], [0.727, 7.261, 6.062], [7.322, 1.73, 5.037], [9.616, 6.862, 11.53], [2.164, 8.9, 14.773], [6.698, 4.06, 12.379], [1.306, 0.767, 5.505], [0.179, 10.134, 5.8], [4.961, 9.438, 13.218], [0.671, 2.4, 7.478], [9.307, 8.419, 11.8], [3.73, 6.478, 6.329], [7.495, 7.1, 5.302], [4.795, 0.968, 9.662], [7.357, 3.101, 5.943], [7.499, 5.349, 21.083], [2.16, 0.039, 19.091], [7.413, 7.194, 24.535], [3.104, 1.794, 18.92], [9.532, 6.971, 15.412], [8.561, 1.944, 24.963], [2.587, 4.19, 16.672], [8.887, 3.695, 23.15], [4.956, 2.094, 21.386], [8.961, 2.143, 17.511], [3.31, 5.44, 24.961], [0.913, 3.691, 22.957], [0.874, 8.943, 24.916], [1.056, 0.146, 20.816], [0.834, 3.5, 20.647], [8.562, 8.942, 24.963], [6.082, 3.798, 20.837], [6.161, 3.696, 22.95], [5.179, 1.275, 15.91], [3.542, 9.019, 19.321], [0.889, 7.389, 20.824], [7.413, 3.694, 24.537], [3.316, 8.947, 24.96], [6.12, 8.945, 24.904], [4.752, 8.946, 23.43], [7.398, 5.648, 15.092], [10.004, 8.944, 23.441], [3.315, 1.944, 24.959], [7.637, 7.36, 19.537], [3.632, 3.694, 23.142], [10.269, 8.926, 21.358], [1.074, 2.401, 18.618], [4.591, 0.301, 19.429], [3.637, 7.194, 23.15], [6.247, 7.777, 16.424], [4.752, 1.946, 23.43], [7.416, 0.192, 24.536], [0.871, 1.945, 24.918], [10.004, 1.945, 23.442], [2.166, 3.692, 24.54], [5.966, 0.39, 20.864], [5.035, 10.381, 14.503], [8.885, 7.197, 23.145], [6.116, 5.445, 24.907], [2.166, 7.194, 24.541], [6.163, 7.192, 22.948], [0.915, 7.197, 22.956], [10.116, 0.079, 19.34], [3.636, 0.197, 23.143], [2.511, 7.031, 19.298], [8.575, 5.915, 17.351], [2.17, 0.193, 24.542], [10.266, 7.109, 19.142], [6.119, 7.099, 20.779], [10.46, 5.503, 21.196], [10.156, 1.784, 21.28], [9.505, 3.664, 19.678], [0.868, 5.448, 24.908], [2.177, 1.932, 20.885], [8.558, 5.447, 24.96], [4.749, 5.443, 23.432], [9.989, 7.869, 17.24], [6.12, 1.947, 24.904], [2.297, 8.9, 20.976], [2.344, 4.418, 19.567], [8.778, 5.628, 19.524], [8.537, 9.084, 17.34], [8.888, 0.194, 23.15], [0.914, 0.193, 22.961], [6.163, 0.193, 22.95], [6.761, 9.02, 18.041], [10.0, 5.447, 23.436], [6.111, 3.024, 16.816], [3.584, 1.603, 17.005], [5.474, 3.606, 13.228], [2.198, 9.917, 13.567], [4.484, 3.067, 12.148], [6.939, 4.338, 18.857], [6.174, 0.132, 17.093], [5.795, 2.523, 14.198], [0.686, 9.407, 16.867], [2.37, 4.627, 11.957], [8.765, 5.709, 15.809], [7.333, 2.11, 20.635], [5.746, 3.96, 17.927], [5.436, 6.521, 15.235], [3.637, 6.589, 15.686], [5.192, 8.958, 21.334], [0.381, 3.184, 16.743], [2.278, 0.829, 13.928], [2.629, 5.62, 17.881], [0.507, 1.829, 15.625], [9.504, 4.421, 15.462], [8.662, 5.75, 12.216], [4.833, 3.287, 19.027], [5.476, 7.948, 13.593], [5.224, 7.88, 19.069], [5.052, 5.238, 17.431], [4.927, 5.473, 21.216], [7.385, 10.247, 19.642], [4.886, 4.858, 13.864], [8.861, 1.53, 19.337]]}, "structure_after_r2SCAN": {"cell_angstrom": [10.5, 10.5, 30.0], "elements": "O O O O Si O Si O O O O O Si O O Si Si Si O Si Si O O O Si O Si O O Si O O O Si O O O O O Si Si O O Si O O O O O Si Si O O O O O O Si Si O Si O O O Si Si O O Si O O Si O O Hf Hf O O O O O O O O O Hf Hf O Hf O Hf Hf Hf Hf O O Hf O Hf O O O O O O O O Hf Hf O Hf Hf Hf O O O Hf O O O O O O Hf O Hf O O O O O O Hf Hf O O O Hf O O O O Hf Hf O O P P O O O O O O P O P U O O U O U O O O O O O O O O O U", "tags": "101100001101111010111001000011101101111100010001011101000000111001010010112112121122211212111222212212111212222211222221211211111212212111122212111111111111111111111111111111", "positions_angstrom": [[3.13, 7.061, 10.739], [8.443, 6.073, 7.578], [0.309, 5.329, 17.436], [5.699, 10.289, 11.882], [9.724, 2.888, 8.059], [2.887, 0.908, 7.764], [4.263, 3.494, 6.731], [10.034, 6.24, 5.568], [0.57, 9.302, 9.984], [9.436, 0.541, 11.372], [4.219, 4.968, 6.065], [9.62, 6.641, 9.919], [3.527, 1.811, 9.014], [4.186, 4.839, 10.103], [0.675, 6.709, 11.994], [7.697, 0.242, 5.589], [3.363, 3.766, 11.062], [8.454, 5.959, 5.945], [7.078, 1.62, 10.672], [1.877, 6.05, 11.19], [1.898, 9.175, 16.201], [3.634, 6.554, 7.926], [2.22, 6.694, 5.762], [1.736, 5.552, 9.6], [1.938, 1.7, 6.677], [7.77, 4.581, 5.354], [6.352, 8.117, 5.848], [4.83, 7.526, 5.704], [7.735, 4.888, 9.929], [6.014, 0.419, 10.459], [8.905, 3.185, 11.568], [3.028, 2.708, 5.975], [8.906, 8.811, 8.678], [8.936, 5.512, 8.996], [8.655, 2.882, 6.872], [9.247, 1.907, 9.232], [3.168, 9.382, 17.136], [1.365, 7.597, 16.491], [2.723, 2.467, 10.293], [8.68, 1.805, 10.732], [7.491, 9.409, 8.232], [9.236, 10.458, 5.145], [0.541, 7.594, 7.663], [10.286, 9.682, 11.394], [6.641, 9.567, 5.116], [3.904, 3.24, 8.324], [10.012, 4.357, 8.694], [6.694, 9.776, 9.56], [6.643, 8.289, 7.431], [3.305, 6.051, 9.416], [7.99, 4.522, 11.505], [3.296, 9.662, 12.493], [7.672, 0.173, 7.223], [0.867, 9.786, 12.571], [0.144, 10.117, 7.43], [0.609, 8.67, 5.262], [5.844, 3.1, 6.56], [0.024, 8.908, 8.511], [0.727, 7.261, 6.062], [7.322, 1.73, 5.037], [9.64, 6.919, 11.517], [2.152, 9.376, 14.612], [6.607, 4.299, 12.289], [1.306, 0.767, 5.505], [0.179, 10.134, 5.8], [4.838, 9.693, 13.105], [0.671, 2.4, 7.478], [9.276, 8.463, 11.774], [3.73, 6.478, 6.329], [7.495, 7.1, 5.302], [4.742, 0.97, 9.629], [7.357, 3.101, 5.943], [7.266, 5.872, 20.784], [1.939, 0.514, 18.86], [7.176, 7.734, 24.259], [2.908, 2.26, 18.686], [9.371, 7.388, 15.112], [8.324, 2.484, 24.687], [2.459, 4.647, 16.502], [8.65, 4.236, 22.874], [4.737, 2.616, 21.104], [8.871, 2.624, 17.226], [3.073, 5.981, 24.684], [0.676, 4.232, 22.681], [0.637, 9.484, 24.639], [0.814, 0.658, 20.546], [0.612, 4.026, 20.387], [8.325, 9.482, 24.687], [5.842, 4.318, 20.572], [5.924, 4.236, 22.674], [4.96, 1.615, 15.712], [3.345, 9.509, 19.165], [0.647, 7.924, 20.554], [7.176, 4.234, 24.26], [3.079, 9.488, 24.683], [5.883, 9.486, 24.628], [4.515, 9.486, 23.154], [7.237, 6.022, 14.87], [9.767, 9.485, 23.165], [3.078, 2.485, 24.683], [7.422, 7.88, 19.252], [3.395, 4.234, 22.866], [10.017, 9.465, 21.067], [0.868, 2.908, 18.374], [4.365, 0.815, 19.201], [3.4, 7.735, 22.874], [5.996, 8.132, 16.213], [4.515, 2.486, 23.153], [7.179, 0.733, 24.26], [0.634, 2.486, 24.642], [9.767, 2.485, 23.166], [1.929, 4.233, 24.264], [5.763, 0.911, 20.593], [4.83, 10.633, 14.388], [8.648, 7.738, 22.868], [5.879, 5.985, 24.631], [1.929, 7.734, 24.264], [5.926, 7.733, 22.672], [0.678, 7.737, 22.68], [9.872, 0.62, 19.03], [3.399, 0.737, 22.867], [2.259, 7.554, 19.087], [8.429, 6.357, 17.083], [1.933, 0.734, 24.265], [10.038, 7.646, 18.854], [5.908, 7.602, 20.522], [10.216, 6.037, 20.913], [9.909, 2.305, 20.975], [9.312, 4.202, 19.368], [0.631, 5.989, 24.632], [1.941, 2.45, 20.632], [8.321, 5.987, 24.683], [4.512, 5.984, 23.156], [9.802, 8.35, 16.927], [5.883, 2.487, 24.627], [2.057, 9.426, 20.777], [2.121, 4.96, 19.344], [8.583, 6.142, 19.254], [8.311, 9.5, 16.984], [8.652, 0.734, 22.874], [0.677, 0.733, 22.684], [5.926, 0.734, 22.674], [6.574, 9.393, 17.779], [9.763, 5.988, 23.159], [5.869, 3.41, 16.599], [3.353, 2.033, 16.777], [5.421, 3.772, 13.136], [2.136, 10.286, 13.335], [4.461, 3.129, 12.092], [6.754, 4.744, 18.586], [5.944, 0.542, 16.926], [5.844, 2.701, 14.084], [0.512, 9.882, 16.594], [2.32, 4.663, 11.937], [8.624, 6.13, 15.55], [7.13, 2.629, 20.401], [5.542, 4.383, 17.681], [5.263, 6.784, 15.042], [3.473, 6.987, 15.451], [4.951, 9.487, 21.041], [0.268, 3.64, 16.468], [2.209, 1.226, 13.55], [2.414, 6.123, 17.667], [0.386, 2.321, 15.311], [9.352, 4.84, 15.207], [8.69, 5.811, 12.204], [4.592, 3.786, 18.782], [5.291, 8.176, 13.452], [4.99, 8.322, 18.833], [4.899, 5.684, 17.17], [4.696, 5.993, 20.935], [7.175, 10.785, 19.343], [4.754, 4.978, 13.781], [8.625, 2.067, 19.07]]}, "run_times": ["melt and quench of 2 cells with the learned potential PET-MAD, 64 runs (174 atoms): 2,369 to 5,615 s each on 4 vCPUs (AMD EPYC, Intel Xeon).", "r²SCAN relaxation, 128 runs (174 atoms): 483 to 8,116 s each on 16 vCPUs (AMD EPYC, Intel Xeon).", "HSE06 single point, 4 runs (174 atoms): 619 to 844 s each on 16 vCPUs (AMD EPYC)."]}